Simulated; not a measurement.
{"formula": "C17H14N4S", "space_group": "P2_1", "property": "band gap", "method": {"name": "HSE06, without phonons or spin–orbit coupling, but for the values that name the coupling", "program": "dft", "known_error": ""}, "notes": ["Coordinates of k are in the reciprocal axes of the conventional cell."], "structure": {"cell": {"a": 9.52, "b": 6.189, "c": 12.757, "beta": 108.46}, "sites": [["C", "2a", 0.0014, 0, 0.1598], ["C", "2a", 0.0416, 0.3383, 0.922], ["C", "2a", 0.0834, 0.6824, 0.8481], ["C", "2a", 0.0991, -0.0125, 0.5849], ["C", "2a", 0.1082, 0.1687, 0.6513], ["C", "2a", 0.1663, 0.3638, 0.0119], ["C", "2a", 0.1952, -0.0267, 0.5227], ["C", "2a", 0.2133, 0.7126, 0.9389], ["C", "2a", 0.2124, 0.3265, 0.6541], ["C", "2a", 0.2543, 0.5513, 0.0237], ["C", "2a", 0.3009, 0.9004, 0.949], ["C", "2a", 0.3075, 0.2965, 0.5912], ["C", "2a", 0.3706, 0.3957, 0.281], ["C", "2a", 0.3816, 0.5895, 0.1165], ["C", "2a", 0.4226, 0.9317, 0.0403], ["C", "2a", 0.4273, 0.443, 0.5935], ["C", "2a", 0.4628, 0.7751, 0.1243], ["H", "2a", 0.0252, 0.6935, 0.0866], ["H", "2a", 0.0182, 0.8617, 0.5805], ["H", "2a", 0.0345, 0.1869, 0.7004], ["H", "2a", 0.0492, 0.8088, 0.7863], ["H", "2a", 0.1028, 0.9795, 0.2284], ["H", "2a", 0.1972, 0.2399, 0.075], ["H", "2a", 0.1917, 0.8356, 0.469], ["H", "2a", 0.2214, 0.4705, 0.7043], ["H", "2a", 0.2684, 1.0219, 0.8844], ["H", "2a", 0.3738, 0.185, 0.4074], ["H", "2a", 0.4406, 0.299, 0.8045], ["H", "2a", 0.5116, 0.3245, 0.1971], ["H", "2a", 0.4884, 0.0771, 0.0482], ["H", "2a", 0.4903, 0.4068, 0.5377], ["N", "2a", 0.2968, 0.1231, 0.5252], ["N", "2a", 0.4308, 0.4289, 0.2002], ["N", "2a", 0.4224, 0.2223, 0.3474], ["N", "2a", 0.4625, 0.6037, 0.6609], ["S", "2a", 0.2404, 0.5526, 0.3047]], "relaxed_in": "r²SCAN+rVV10", "starting_structure": "a measured one from the Crystallography Open Database"}, "values": {"band_gap_eV": 2.82, "gap_type": "direct", "valence_top_at": "zone-boundary point k = (0, 0, 0.5)", "conduction_bottom_at": "zone-boundary point k = (0, 0, 0.5)", "least_direct_gap_eV": 2.82, "band_gap_with_spin_orbit_eV": 2.82}, "ground_state": {"method": "r²SCAN+rVV10", "program": "dft", "energy_above_hull_meV_per_atom": 225, "band_gap_eV": 2.16, "magnetic_order": "none"}, "notes_on_the_results": {"notes": ["Spin–orbit coupling doesn't change the gap in r²SCAN on this structure, and so is taken not to change HSE06's.", "The remaining notes are on the crystal's structure and ground state.", "Its volume ends 6% smaller than in the measured structure from which it began. The calculation leaves out thermal and zero-point expansion."]}, "run_times": {"this_property": ["HSE06 single point with band energies (72 atoms, 18 k-points, bands at 6 k-points): 27 s on 32 vCPUs (AMD EPYC).", "r²SCAN single point, 2 runs (72 atoms): 16 s (18 k-points) and 36 s (60 k-points) on 16 vCPUs (Intel Xeon).", "r²SCAN single point with band energies, 2 runs (72 atoms, 18 k-points): 19 s (bands at 13 k-points) and 40 s (bands at 45 k-points) on 16 vCPUs (Intel Xeon).", "r²SCAN+SOC single point with band energies (72 atoms, 18 k-points, with a search for the band edges over many further k-points): 4.7 min on 16 vCPUs (Intel Xeon).", "Together these used 2.0 vCPU-hours.", "Of these, the runs added for a study of the band edges with spin–orbit coupling (methods run: r²SCAN, r²SCAN+SOC) used 1.8 vCPU-hours.", "A calculation may also rest on runs that weren't added for it."]}}